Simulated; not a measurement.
{"formula": "CaMg30ZnO32", "space_group": "P4/mmm", "property": "refractive index and optical absorption", "method": {"name": "r²SCAN by independent particles, moved to HSE06's gap, without excitons, local fields, phonons or spin–orbit coupling", "program": "dft", "known_error": "In our tests on 54 crystals with direct gaps over 1.2 eV, it missed the refractive index measured below the gap by 3% on average, while Abbe numbers were about a quarter too high, and absorption near the edge was often only half the measured."}, "notes": ["The onsets share the error of HSE06's gap. In our tests on 19 crystals other than halides to which it gave over 6 eV, HSE06 missed the measured gap, mostly an edge of absorption, by 0.65 eV on average, and was usually too narrow.", "The remaining notes are on the crystal's structure and ground state.", "The gap in r²SCAN is typically 20 to 30% too narrow, by our tests."], "structure": {"cell": {"a": 8.467, "c": 8.448}, "sites": [["Ca", "1a", 0, 0, 0], ["Mg", "1c", 0.5, 0.5, 0], ["Mg", "1d", 0.5, 0.5, 0.5], ["Mg", "2e", 0, 0.5, 0.5], ["Mg", "2f", 0, 0.5, 0], ["Mg", "4j", 0.253, 0.253, 0], ["Mg", "4k", 0.2502, 0.2502, 0.5], ["Mg", "8s", 0.2535, 0, 0.2533], ["Mg", "8t", 0.2503, 0.5, 0.2504], ["Zn", "1b", 0, 0, 0.5], ["O", "2g", 0, 0, 0.2619], ["O", "2h", 0.5, 0.5, 0.2504], ["O", "4i", 0, 0.5, 0.2516], ["O", "4l", 0.2624, 0, 0], ["O", "4m", 0.2563, 0, 0.5], ["O", "4n", 0.2522, 0.5, 0], ["O", "4o", 0.251, 0.5, 0.5], ["O", "8r", 0.2497, 0.2497, 0.2501]], "relaxed_in": "r²SCAN", "starting_structure": "a calculated one from the Materials Project"}, "values": {"refractive_index_at_long_wavelengths": 1.7, "electronic_permittivity": 2.9, "refractive_index_at_589_nm": 1.72, "birefringence_at_long_wavelengths": 0.001, "birefringence_at_589_nm": 0.001, "abbe_number": 65, "onset_of_direct_absorption_at_1_per_μm_eV": 6.4, "onset_above_band_gap_eV": 0.38, "onset_of_direct_absorption_at_10_per_μm_eV": 6.91, "direct_absorption_at_589_nm_per_μm": 0, "efficiency_of_an_ideal_solar_cell_0.5_μm_thick_by_direct_absorption_percent": 0.0}, "ground_state": {"method": "r²SCAN", "program": "dft", "energy_above_hull_meV_per_atom": 19, "magnetic_order": "none"}, "notes_on_the_results": {"notes": ["Every transition is moved up by 0.95 eV, which makes the least direct gap 6.33 eV, as in HSE06. The band gap in HSE06 is 6.02 eV, and without phonons nothing is absorbed between the two. The calculated cell is nearly 32 copies of a smaller one, whose bands it folds together, so the least direct gap here may be an indirect gap of that smaller cell.", "The transition across r²SCAN's least direct gap, at Γ in this cell's folded zone, is forbidden or nearly so: its Kane energy 2|p|²/m is under 0.01 eV. The first transition at that point whose mean Kane energy is 1 eV or more lies 0.08 eV higher.", "The polarisations' onsets lie close together: their spread, from where one reaches 1 per μm to where all do, is 0.01 eV.", "Up to 13 eV, the mean ε₂, smoothed by 0.1 eV, has a peak of 3.7 at 10.5 eV."]}, "run_times": {"this_property": ["HSE06 single point with band energies (64 atoms, 3×3×3 k-mesh, bands at 5 k-points): 70 s on 32 vCPUs (Intel Xeon).", "r²SCAN single point with independent-particle optics (64 atoms, 36 k-points, 412 bands, k·p interpolation between the k-points): 1.8 min on 16 vCPUs (Intel Xeon).", "r²SCAN single point with independent-particle optics (64 atoms, 36 k-points, 1 k-point for the optics, 107 empty bands): 36 s on 16 vCPUs (Intel Xeon).", "Together these used 75 vCPU-minutes."]}}